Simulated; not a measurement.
{"material": "amorphous SiO₂/largely crystalline HfO₂ with an oxide layer of 50% Ce and 50% W", "family": "dipole layers between amorphous silica and largely crystalline hafnia", "design": {"dopant": "Ce", "codopant": "W", "share": 50}, "added_cations_1e14_per_cm2": {"Ce": 3.63, "W": 3.63}, "method": "Learned potentials made this structure. NEP89 quenched the two films, and PET-MAD relaxed them, and then, with every mass set to 25 u, melted the middle of the stack at 5000 K, held it at 3200 K for 4.5 ps, cooled it to 1400 K in 9 ps and then to 100 K, and relaxed it. r²SCAN at 500 eV (PAW, Γ point, dipole correction) then relaxed it for up to 12 steps, towards 0.12 eV/Å. Atoms tagged 0 stayed where the potentials put them, and those tagged 2 moved as one body. The undoped stacks' and crystalline oxides' values were calculated beforehand in the DFT code, with the same PAW files. A threshold shift is the vacuum step of a blank, which is the same stack with a layer of HfO₂, less this stack's.", "check_against_measurements": "This method missed its check: for six elements, differences between mean shifts were 0.32 V off, where 0.25 was allowed and predicting no change gives 0.44. That supports a large change's direction, and not its size. The other quantities are unchecked. No measured shift was compared for Ce. No measured shift was compared for W.", "limits": "There is no silicon channel, gate metal or fixed charge, and the layer was put at the interface by hand. The potentials have no explicit long-range electrostatics. PET-MAD's energies favour large dipoles more than r²SCAN's do, so it probably exaggerates differences between layers. The slab's free faces can set its gap. The melt's height is fixed by an assumed volume for each oxide, which the added thickness mostly repeats.", "note": "This is one small glass. Its step scatters from glass to glass by 0.6 to 1.2 V, depending on the layer, so only the mean of many is a prediction. A state's shares are as the DFT code divides it among the atoms, and another division would give other shares.", "zero_of_the_shifts": "The blank only adds HfO₂ to HfO₂, which should shift nothing, yet its vacuum step lies 0.26 ± 0.05 V from that of the stack with no layer, for an unknown cause. So the zero of these shifts is unsure by about that much, and those from the blank were mostly more negative than the measured ones.", "threshold_shift_of_all_cells_V": {"mean": -0.465, "standard_error": 0.059, "cells": 124, "mean_from_the_stack_with_no_layer": -0.196}, "r2SCAN": {"vacuum_step_hafnia_less_silica_eV": -1.069, "slab_gap_eV": 1.313, "highest_filled_state_shares": {"O": 0.93, "Si": 0.0, "Hf": 0.05, "Ce": 0.02, "W": 0.0}, "lowest_empty_state_shares": {"O": 0.04, "Si": 0.0, "Hf": 0.0, "Ce": 0.95, "W": 0.0}, "threshold_shift_V": -0.282, "largest_force_left_eV_per_angstrom": 0.103, "dopants": {"Ce": {"effective_coordination_number": 5.19, "oxygen_bond_angstrom": 2.234, "share_of_its_oxygens_on_Si": 0.04, "share_of_its_oxygens_on_Hf": 0.8}, "W": {"effective_coordination_number": 5.07, "oxygen_bond_angstrom": 1.872, "share_of_its_oxygens_on_Si": 0.0, "share_of_its_oxygens_on_Hf": 0.68}}, "Si_O_Si_bridges": 47, "oxygens_on_one_Si": 2, "O_O_bonds": 0}, "structure_from_the_learned_potentials": {"cell_angstrom": [10.5, 10.5, 30.0], "elements": "O O O O Si O O Si O Si O Si O O O O O Si Si O O Si Si Si O Si O O O Si O O O Si Si O O O Si O Si O O Si O Si O O Si O O O O O Si O O O O O O Si O Si Si O O O Si O O Si O O Hf O O O O O Hf O Hf Hf O O O Hf Hf O Hf Hf O O Hf Hf O O O O O O O O O Hf O O Hf Hf O O O O O O O Hf O O O Hf Hf Hf O Hf Hf O O O Hf O O O Hf O O O Hf O Hf O Hf O O O Ce O Ce O O W O Ce O W O O O O O W O O Ce O O O W O O O", "tags": "1110101011001110101010100111111101010000011100000000000110011100111100011122121222121121222221111111221212212122121121211121112222122112211121221111111111111111111111111111", "positions_angstrom": [[4.763, 6.69, 10.194], [7.672, 8.124, 9.861], [4.352, 3.265, 17.035], [5.884, 2.443, 5.575], [0.669, 1.673, 11.54], [0.564, 1.267, 5.49], [7.064, 1.877, 12.062], [8.22, 1.629, 8.375], [8.857, 5.929, 9.309], [3.751, 5.446, 10.527], [4.979, 0.571, 7.341], [3.121, 4.092, 7.758], [5.667, 10.382, 13.028], [0.442, 9.285, 9.755], [0.794, 7.859, 11.946], [8.508, 2.124, 5.336], [9.077, 9.267, 11.712], [9.2, 8.319, 5.953], [1.508, 8.296, 9.052], [8.0, 7.351, 5.347], [5.691, 0.595, 10.167], [5.835, 0.018, 8.594], [7.96, 8.082, 11.487], [1.862, 1.843, 8.853], [3.276, 1.653, 5.707], [4.388, 7.861, 9.098], [8.434, 1.931, 9.893], [3.185, 4.972, 9.096], [2.623, 5.992, 11.552], [1.144, 6.47, 11.154], [8.173, 4.146, 11.216], [1.138, 6.814, 9.571], [7.012, 6.582, 7.624], [9.046, 5.446, 10.851], [3.934, 6.487, 6.245], [3.027, 8.629, 9.557], [9.583, 1.3, 7.572], [5.411, 6.386, 5.551], [4.66, 1.943, 6.525], [0.157, 7.94, 5.303], [6.974, 6.236, 6.022], [0.878, 0.099, 11.912], [3.189, 1.982, 9.81], [8.345, 2.554, 11.36], [1.915, 0.639, 7.761], [9.534, 1.0, 5.969], [1.792, 3.168, 7.89], [2.84, 7.321, 5.386], [8.152, 7.243, 8.584], [7.395, 0.229, 8.187], [2.162, 9.77, 5.5], [4.149, 7.168, 7.687], [7.429, 4.682, 5.704], [3.195, 5.057, 6.47], [1.643, 8.293, 5.883], [4.39, 1.726, 12.193], [1.525, 8.118, 16.446], [9.048, 9.944, 5.702], [7.467, 2.858, 7.617], [0.253, 1.031, 14.181], [4.22, 4.054, 11.221], [5.775, 0.923, 11.778], [4.41, 3.12, 7.614], [1.981, 0.748, 6.116], [3.406, 2.638, 11.294], [0.648, 1.762, 9.902], [5.498, 8.966, 8.793], [1.943, 2.586, 12.013], [7.337, 3.072, 6.009], [9.196, 7.953, 7.556], [1.437, 8.235, 7.48], [0.163, 9.26, 11.368], [3.043, 5.627, 15.653], [10.143, 5.94, 20.503], [2.206, 0.573, 24.269], [0.453, 6.971, 24.693], [7.517, 1.133, 17.589], [2.209, 9.819, 22.684], [7.438, 8.238, 21.036], [5.706, 9.827, 22.681], [9.205, 0.574, 24.267], [5.706, 7.3, 22.882], [7.558, 9.587, 17.555], [5.706, 0.576, 24.265], [0.44, 3.187, 21.127], [6.63, 9.603, 15.759], [5.706, 2.05, 22.875], [5.758, 4.138, 20.44], [7.457, 8.413, 23.165], [7.456, 4.531, 24.638], [5.705, 5.826, 24.27], [0.457, 3.159, 23.167], [3.957, 4.53, 24.641], [7.07, 6.604, 15.454], [9.178, 7.608, 20.101], [6.302, 8.128, 14.494], [4.508, 5.874, 20.401], [8.603, 6.641, 11.818], [0.207, 3.141, 16.185], [1.082, 0.699, 20.717], [0.456, 4.529, 24.638], [9.206, 7.295, 22.872], [3.635, 8.942, 17.97], [7.459, 6.973, 24.692], [7.388, 0.64, 20.961], [7.457, 3.163, 23.164], [2.206, 7.292, 22.878], [2.838, 5.973, 18.141], [3.955, 8.411, 23.169], [9.127, 2.517, 17.434], [7.456, 9.781, 24.64], [0.454, 9.778, 24.635], [7.078, 5.782, 20.047], [2.206, 2.042, 22.877], [3.501, 0.482, 19.828], [4.252, 8.778, 20.978], [3.954, 6.972, 24.697], [5.559, 0.096, 20.57], [9.207, 2.045, 22.877], [9.072, 4.457, 18.285], [7.525, 3.397, 21.067], [2.529, 5.695, 20.128], [3.955, 3.162, 23.166], [3.607, 7.25, 16.692], [0.162, 8.74, 21.047], [5.86, 7.424, 19.787], [2.205, 5.822, 24.27], [5.705, 4.578, 22.683], [3.955, 1.722, 24.693], [3.957, 9.78, 24.642], [9.308, 4.165, 20.347], [7.455, 1.724, 24.69], [9.203, 9.822, 22.682], [3.854, 3.224, 20.981], [2.136, 2.348, 20.187], [9.207, 4.572, 22.68], [0.456, 1.72, 24.696], [9.232, 9.585, 18.924], [2.173, 9.375, 20.544], [1.399, 9.791, 18.576], [9.206, 5.825, 24.264], [5.337, 6.894, 17.817], [0.457, 8.408, 23.164], [2.208, 4.571, 22.686], [7.411, 3.401, 16.639], [4.424, 8.187, 15.042], [7.339, 5.706, 17.372], [6.079, 9.485, 19.051], [4.596, 0.635, 14.79], [2.219, 1.829, 18.138], [6.768, 8.174, 12.536], [1.001, 1.509, 15.624], [0.109, 5.228, 11.278], [2.348, 4.205, 16.909], [4.763, 0.76, 17.314], [3.134, 0.167, 17.848], [9.464, 2.234, 19.331], [5.835, 1.929, 15.47], [2.576, 2.374, 15.184], [10.346, 7.317, 18.308], [7.723, 7.62, 18.449], [0.202, 8.795, 17.43], [2.073, 7.508, 20.047], [1.754, 4.06, 19.188], [9.417, 0.497, 20.696], [2.403, 0.088, 16.125], [10.37, 0.733, 16.926], [5.681, 2.009, 19.329], [5.918, 2.506, 17.48], [9.228, 8.93, 16.385], [9.756, 2.241, 12.076], [6.05, 4.188, 18.437]]}, "structure_after_r2SCAN": {"cell_angstrom": [10.5, 10.5, 30.0], "elements": "O O O O Si O O Si O Si O Si O O O O O Si Si O O Si Si Si O Si O O O Si O O O Si Si O O O Si O Si O O Si O Si O O Si O O O O O Si O O O O O O Si O Si Si O O O Si O O Si O O Hf O O O O O Hf O Hf Hf O O O Hf Hf O Hf Hf O O Hf Hf O O O O O O O O O Hf O O Hf Hf O O O O O O O Hf O O O Hf Hf Hf O Hf Hf O O O Hf O O O Hf O O O Hf O Hf O Hf O O O Ce O Ce O O W O Ce O W O O O O O W O O Ce O O O W O O O", "tags": "1110101011001110101010100111111101010000011100000000000110011100111100011122121222121121222221111111221212212122121121211121112222122112211121221111111111111111111111111111", "positions_angstrom": [[4.773, 6.696, 10.18], [7.684, 8.181, 9.808], [4.436, 4.053, 16.838], [5.884, 2.443, 5.575], [0.673, 1.741, 11.583], [0.564, 1.267, 5.49], [7.019, 2.094, 11.988], [8.22, 1.629, 8.375], [8.899, 5.982, 9.32], [3.756, 5.462, 10.515], [4.979, 0.571, 7.341], [3.121, 4.092, 7.758], [5.892, 10.591, 13.014], [0.478, 9.342, 9.766], [0.823, 7.93, 11.958], [8.508, 2.124, 5.336], [9.088, 9.333, 11.681], [9.2, 8.319, 5.953], [1.514, 8.327, 9.052], [8.0, 7.351, 5.347], [5.71, 0.638, 10.144], [5.835, 0.018, 8.594], [7.953, 8.174, 11.422], [1.862, 1.843, 8.853], [3.276, 1.653, 5.707], [4.387, 7.867, 9.093], [8.438, 1.97, 9.88], [3.162, 4.976, 9.098], [2.644, 6.016, 11.555], [1.169, 6.53, 11.182], [8.173, 4.254, 11.173], [1.141, 6.854, 9.596], [7.012, 6.582, 7.624], [9.064, 5.546, 10.873], [3.934, 6.487, 6.245], [3.035, 8.644, 9.554], [9.583, 1.3, 7.572], [5.411, 6.386, 5.551], [4.66, 1.943, 6.525], [0.157, 7.94, 5.303], [6.974, 6.236, 6.022], [0.853, 0.164, 11.974], [3.214, 1.978, 9.782], [8.348, 2.673, 11.304], [1.915, 0.639, 7.761], [9.534, 1.0, 5.969], [1.792, 3.168, 7.89], [2.84, 7.321, 5.386], [8.152, 7.243, 8.584], [7.395, 0.229, 8.187], [2.162, 9.77, 5.5], [4.149, 7.168, 7.687], [7.429, 4.682, 5.704], [3.195, 5.057, 6.47], [1.643, 8.293, 5.883], [4.394, 1.745, 12.158], [1.644, 9.084, 16.238], [9.048, 9.944, 5.702], [7.467, 2.858, 7.617], [0.62, 1.752, 13.97], [4.254, 4.072, 11.19], [5.822, 1.044, 11.712], [4.41, 3.12, 7.614], [1.981, 0.748, 6.116], [3.422, 2.672, 11.244], [0.672, 1.765, 9.928], [5.494, 8.976, 8.802], [1.968, 2.684, 11.951], [7.337, 3.072, 6.009], [9.196, 7.953, 7.556], [1.437, 8.235, 7.48], [0.182, 9.324, 11.375], [3.27, 6.541, 15.507], [10.277, 6.826, 20.262], [2.354, 1.496, 24.073], [0.602, 7.895, 24.498], [7.659, 1.967, 17.376], [2.358, 10.743, 22.489], [7.6, 9.148, 20.842], [5.855, 10.75, 22.486], [9.354, 1.498, 24.071], [5.855, 8.223, 22.686], [7.664, 10.416, 17.359], [5.854, 1.5, 24.07], [0.605, 4.14, 20.931], [6.702, 10.369, 15.558], [5.854, 2.973, 22.68], [5.885, 5.066, 20.255], [7.606, 9.337, 22.969], [7.605, 5.455, 24.442], [5.854, 6.75, 24.074], [0.606, 4.083, 22.971], [4.106, 5.454, 24.446], [7.09, 7.374, 15.296], [9.332, 8.509, 19.888], [6.309, 8.84, 14.264], [4.606, 6.787, 20.23], [8.574, 6.742, 11.817], [0.27, 3.941, 15.997], [1.205, 1.615, 20.579], [0.605, 5.453, 24.443], [9.355, 8.218, 22.677], [3.729, 9.838, 17.891], [7.608, 7.897, 24.496], [7.523, 1.57, 20.837], [7.606, 4.087, 22.969], [2.355, 8.216, 22.683], [2.87, 6.909, 17.97], [4.104, 9.335, 22.973], [9.224, 3.367, 17.252], [7.605, 10.705, 24.444], [0.603, 10.702, 24.44], [7.166, 6.688, 19.842], [2.355, 2.966, 22.682], [3.626, 1.42, 19.669], [4.406, 9.693, 20.782], [4.103, 7.896, 24.501], [5.718, 1.019, 20.389], [9.356, 2.969, 22.682], [9.16, 5.317, 18.086], [7.664, 4.319, 20.861], [2.629, 6.574, 19.974], [4.104, 4.086, 22.971], [3.693, 8.175, 16.605], [0.291, 9.652, 20.838], [5.964, 8.346, 19.641], [2.354, 6.746, 24.075], [5.854, 5.501, 22.488], [4.104, 2.646, 24.497], [4.106, 10.704, 24.446], [9.452, 5.045, 20.14], [7.604, 2.647, 24.495], [9.352, 10.746, 22.486], [3.993, 4.124, 20.783], [2.26, 3.244, 20.017], [9.356, 5.495, 22.485], [0.605, 2.644, 24.501], [9.331, 10.494, 18.693], [2.298, 10.272, 20.354], [1.521, 10.715, 18.421], [9.354, 6.749, 24.069], [5.425, 7.834, 17.679], [0.606, 9.332, 22.968], [2.357, 5.495, 22.49], [7.488, 4.255, 16.478], [4.472, 9.158, 14.932], [7.414, 6.563, 17.224], [6.228, 10.383, 18.892], [4.87, 1.176, 14.768], [2.294, 2.699, 17.954], [6.689, 8.339, 12.355], [1.192, 2.362, 15.451], [0.107, 5.317, 11.34], [2.468, 5.117, 16.703], [4.929, 1.559, 17.196], [3.25, 1.077, 17.734], [9.663, 3.119, 19.125], [5.956, 2.683, 15.31], [2.626, 3.388, 15.036], [10.521, 8.305, 18.132], [7.852, 8.49, 18.266], [0.305, 9.776, 17.197], [2.214, 8.393, 19.933], [1.922, 4.93, 18.967], [9.541, 1.359, 20.485], [2.625, 1.014, 15.954], [10.536, 1.506, 16.712], [5.849, 2.86, 19.14], [6.011, 3.351, 17.3], [9.304, 9.759, 16.178], [9.738, 2.339, 12.026], [6.071, 5.076, 18.241]]}, "run_times": ["melt and quench of 2 cells with the learned potential PET-MAD, 64 runs (172 atoms): 3,196 to 5,453 s each on 4 vCPUs (AMD EPYC).", "r²SCAN relaxation, 128 runs (172 atoms): 432 to 8,788 s each on 16 vCPUs (AMD EPYC, Intel Xeon).", "HSE06 single point, 4 runs (172 atoms): 599 to 1,943 s each on 16 vCPUs (AMD EPYC, Intel Xeon)."]}